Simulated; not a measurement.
{"formula": "La2BiCuS5", "space_group": "Pnma", "property": "surface energy and band edges", "of": {"face": "(1 0 1)", "termination": "half a plane of S, with S at 0.09 Å beneath it as cut"}, "method": {"name": "r²SCAN on a slab, with HSE06 for the band edges that are marked so", "program": "dft", "known_error": "In our tests on ten faces, ionisation energies were on average 0.4 eV off in HSE06 and 0.8 in r²SCAN, and up to 1.1 and 1.7 too low (MgO), and seven faces' affinities 0.3 and 0.4 eV off on average, and up to 0.9 and 1.2; the surface energy is untested."}, "notes": ["The band edges are the crystal's own, and leave out the face's states in the gap.", "The cut leaves half of one plane on each side, and a face that ends in a whole plane can have very different values.", "The cut breaks 14.4 La–S (2.95 to 3.45 Å) and 4.8 Cu–S (2.49 Å) bonds per nm², besides 2.4 La–Cu (3.28 Å) contacts, for the two new faces together.", "The slab is bare and stoichiometric. A learned potential (PET-OMat) chose its cut and starting positions, from which r²SCAN relaxed it, with its middle held. A reconstruction may have been missed.", "The remaining notes are on the crystal's structure and ground state.", "r²SCAN puts Cu's and Ag's filled d levels too high, so such a compound's gap is typically 0.6 to 1.1 eV too narrow, and can close."], "caution": "Some of these results are doubtful; see the notes after them.", "values": {"surface_energy_J_per_m2": 0.7, "ionisation_energy_eV": 5.8, "electron_affinity_eV": 4.55, "ionisation_energy_hse06_eV": 6.24, "electron_affinity_hse06_eV": 4.54, "gap_at_face_eV": 0.54, "filled_surface_states_above_valence_top_eV": 0.71, "tensile_surface_stress_averaged_over_directions_N_per_m": -0.1, "outer_atoms_move_out_from_slab_middle_A": {"S": -0.07}}, "structure": {"cell": {"a": 12.06, "b": 3.998, "c": 17.075}, "sites": [["La", "4c", 0.0352, 0.25, 0.1733], ["La", "4c", 0.3741, 0.25, 0.0971], ["Bi", "4c", 0.2996, 0.25, 0.8629], ["Cu", "4c", 0.4099, 0.25, 0.4972], ["S", "4c", 0.0102, 0.25, 0.7017], ["S", "4c", 0.0854, 0.25, 0.9262], ["S", "4c", 0.106, 0.25, 0.4687], ["S", "4c", 0.2624, 0.25, 0.2655], ["S", "4c", 0.3087, 0.25, 0.6095]], "relaxed_in": "r²SCAN", "starting_structure": "a calculated one from the Materials Project", "slab": {"atoms": 108, "thickness_A": 29.6, "surface_cell": {"a": 4.0, "b": 20.9, "gamma": 90.0}}}, "ground_state": {"method": "r²SCAN", "program": "dft", "energy_above_hull_meV_per_atom": 0, "magnetic_order": "none"}, "notes_on_the_results": {"notes": ["The surface stress isn't converged with thickness: a thinner slab gives -0.3 N/m.", "The values leave out spin–orbit coupling, which takes the crystal's gap from 1.25 to 1.16 eV, and can move both band edges.", "Another cut of this face gives 0.58 J/m²."]}, "run_times": {"this_property": ["The learned potential PET-OMat, first guess at the structure, which DFT may not use (36 atoms): 12 s on 4 vCPUs (AMD EPYC).", "The learned potential PET-OMat, screening and relaxations of candidate slabs, 3 runs (at most 128 atoms): from 2.3 min (1 face) to 7.7 min (13 faces) on 16 vCPUs (AMD EPYC), summing to 12 min.", "r²SCAN relaxation in a fixed cell, 10 runs (cell with vacuum): from 27 s (36 atoms, 10 k-points, 6 steps) to 4.3 min (108 atoms, 12 k-points, 9 steps) on 16 vCPUs (AMD EPYC), summing to 16 min.", "r²SCAN single point, 13 runs: from 16 s (36 atoms, 12 k-points, cell with vacuum) to 3.0 min (108 atoms, 16 k-points, cell with vacuum) on 16 vCPUs (AMD EPYC), summing to 11 min.", "r²SCAN single point, 5 runs (36 atoms): from 18 s (4 k-points, cell with vacuum) to 73 s (12 k-points, cell with vacuum) on 4 vCPUs (AMD EPYC), summing to 3.7 min.", "r²SCAN single point with band energies, 6 runs: from 12 s (36 atoms, 24 k-points, bands at 1 k-point) to 4.5 min (108 atoms, 16 k-points, bands at 15 k-points, cell with vacuum) on 16 vCPUs (AMD EPYC), summing to 15 min.", "r²SCAN single point with band energies (36 atoms, 10 k-points, bands at 1 k-point): 28 s on 4 vCPUs (AMD EPYC).", "HSE06 single point (36 atoms, 10 k-points): 20 s on 32 vCPUs (AMD EPYC).", "HSE06 single point, 4 runs (cell with vacuum): from 46 s (36 atoms, 4 k-points) to 3.7 min (72 atoms, 4 k-points) on 16 vCPUs (AMD EPYC), summing to 9.1 min.", "Together these used 17 vCPU-hours.", "These runs were for 5 cuts of its faces together."]}}